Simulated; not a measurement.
{"layers_of": "PF3", "formula": "PF3", "series": "Only the coverage changes.", "face": "Pt(111)", "about": "Part of a network of reactions for the thermal atomic layer deposition of Pt on itself. The slab was cut from the crystal at rev-vdW-DF2's lattice (a = 3.954 Å), and is 6.8 Å thick, with its lowest 50% of atoms held. In rev-vdW-DF2's tests of this slab with Cl, CO and an adatom, a finer k-mesh than the energies' moved an energy of adsorption by up to 0.02 eV (1.5%), a wider cell (where the site was the same) by 0.03 eV (1.7%), and more held layers by 0.04 eV (2.7%), where the percentages are of those energies' mean size.", "method": "Plane-wave PAW DFT in our DFT code. rev-vdW-DF2 made the structures and vibrations, from starts that learned potentials proposed, and r²SCAN+rVV10, optB88-vdW and RPBE are single points on those structures. optB88-vdW is close kin to rev-vdW-DF2, so their agreement shows little. RPBE has no dispersion, so it binds large fragments too weakly, to the slab and to each other. A star marks what is adsorbed. Energies are electronic, with no zero-point energy unless they say so. PET-MAD ran with D3 dispersion. The slab is Pt76, with its lowest 38 atoms held, in a cell of 1.29 nm² by 25 Å, with a dipole correction. Its k-mesh is 2×2 shifted for structures and 3×3 shifted for energies, which are extrapolated from a Gaussian smearing of 0.2 eV. Each energy had a search for lower electronic states. rev-vdW-DF2's also tested for a magnet, and the other methods have spin only where it found one. Each layer is the lowest that was found with every copy whole and touching the slab, and with no atom of the slab over about 1.8 Å from its site. It has to repeat with the cell, so an order that doesn't fit is missed. Copies may not come within bonding distance, of about 1.25 single bonds, except by metal, Si or B atoms, or as bare P. Nothing here tests a layer against breaking up, or against a compound of the film.", "known_errors": ["Against 9 binding energies of H, O and small molecules on Ru, Rh and Ir, derived from measurements, the mean absolute error was 0.33 eV (29% of the mean size) in rev-vdW-DF2, 0.49 (43%) in r²SCAN+rVV10, 0.33 (29%) in optB88-vdW and 0.29 (25%) in RPBE. In rev-vdW-DF2, all of them were too strong. RPBE's error is mostly that of NH₃ and two alkanes, which it binds too weakly or not at all. In rev-vdW-DF2, 7 differences between them of over 0.2 eV (0.61 on average) were 25% off, and 100% had the right sign. So rev-vdW-DF2 missed our pass mark (0.2 eV and 25%, with differences under 50% off and 85% right in sign). Trends between faces are barely tested. No measured case had a halogen, a precursor or a large ligand, or was on Mo or a compound.", "Against the 7 densest layers seen in vacuum on Ru and Rh, the mean absolute error was 0.10 of a layer (17% of the mean size) in rev-vdW-DF2, 0.14 (23%) in r²SCAN+rVV10, 0.10 (17%) in optB88-vdW and 0.08 (14%) in RPBE. Ours end where one more molecule binds by under 30 kT, partly at assumed temperatures, and Cl's and Br's were 56% and 31% too dense in rev-vdW-DF2, though slow sticking may limit the measured ones. Against 2 measured falls of binding with coverage on Ru, the mean absolute error was 0.18 eV (41% of the mean size) in rev-vdW-DF2, 0.15 (34%) in r²SCAN+rVV10, 0.18 (40%) in optB88-vdW and 0.07 (16%) in RPBE. So rev-vdW-DF2 met our pass mark (20% in the layers, and 0.2 eV and 50% in the falls). No measured case was of a large ligand, or on Mo or a compound.", "For 42 random fragments and faces, a search twice as long from another seed differed by 0.010 eV a copy on average over 216 counts (4% of their mean change with coverage), and 0.24 at worst, where no atom of the slab had moved by over 0.8 Å. Where one had, it was 0.037 eV a copy on average over 69 counts (11% of their mean change with coverage), and 0.23 at worst.", "In 54 random cases with no spin in the narrower cells, VASP's r²SCAN+rVV10 gave the changes in a copy's mean energy with coverage within 0.011 eV of this program's on average (2.4% of their mean size), and 0.05 eV at worst."], "search": "At each count the learned potential PET-MAD began 64 to 96 relaxations, of ordered and random arrangements and of changes to the lowest. Another learned potential also ranked the lowest, with short anneals. DFT relaxed up to 5 of each count, and a lower one may exist.", "reaction": "PF3(g) → PF3*", "how_to_read": "A further copy's energy is the mean for those added since the row before. Structures have z from the clean slab's highest atom. Only the last listed copy vibrates, with everything else still, and it needn't be a typical one.", "clean_face_in_rev-vdW-DF2": {"sides_Å": [[12.19, 0.0], [-6.09, 10.55]], "repeats_of_its_smallest_cell": 19, "work_function_eV": 5.95, "highest_atoms_Å": "Pt -1.60 6.85 -2.30; Pt -1.92 9.63 -2.30; Pt 1.61 0.18 -2.30; Pt 1.29 2.96 -2.30; Pt 0.96 5.74 -2.30; Pt 0.64 8.51 -2.30; Pt 3.85 1.85 -2.30; Pt 3.53 4.63 -2.30; Pt 3.21 7.40 -2.30; Pt 2.89 10.18 -2.30; Pt 6.42 0.74 -2.30; Pt 6.10 3.52 -2.30; Pt 5.78 6.29 -2.30; Pt 5.45 9.07 -2.30; Pt 8.66 2.40 -2.30; Pt 8.34 5.18 -2.30; Pt -4.17 7.96 -2.30; Pt 11.23 1.29 -2.30; Pt -1.28 4.07 -2.30; Pt -3.20 6.67 0.00; Pt -3.52 9.45 0.00; Pt 0.01 0.00 0.00; Pt -0.31 2.78 0.00; Pt -0.63 5.56 0.00; Pt -0.96 8.34 0.00; Pt 2.25 1.67 0.00; Pt 1.93 4.45 0.00; Pt 1.61 7.23 0.00; Pt 1.29 10.01 0.00; Pt 4.82 0.56 0.00; Pt 4.50 3.34 0.00; Pt 4.18 6.12 0.00; Pt 3.86 8.89 0.00; Pt 7.06 2.23 0.00; Pt 6.74 5.01 0.00; Pt 6.42 7.78 0.00; Pt 9.63 1.12 0.00; Pt 9.31 3.89 0.00"}, "layers": [{"copies": 1, "per_nm²": 0.8, "each_further_copy_eV": {"rev-vdW-DF2": -1.74, "r²SCAN+rVV10": -2.27, "optB88-vdW": -1.71, "RPBE": -1.07, "range": "1.20 eV, 71% of their mean size (0.56 eV without RPBE)", "signs": "agree"}, "in_rev-vdW-DF2": {"copies_by_their_bonds": {"P to 1 Pt": 1}, "bonds_to_the_slab_Å": {"P–Pt": "2.15"}, "mean_bader_charge_e": 0.28, "work_function_eV": 5.74, "largest_move_of_a_slab_atom_Å": 0.18, "the_last_copy's_wavenumbers_cm-1": "9 38 39 190 190 212 351 351 503 844 864 864", "structure_Å": "F 0.92 11.32 3.08; P 1.29 10.00 2.33; F 0.32 9.02 3.08; F 2.62 9.65 3.08"}}, {"copies": 2, "per_nm²": 1.6, "each_further_copy_eV": {"rev-vdW-DF2": -1.74, "r²SCAN+rVV10": -2.27, "optB88-vdW": -1.73, "RPBE": -1.04, "range": "1.23 eV, 73% of their mean size (0.54 eV without RPBE)", "signs": "agree"}, "mean_of_all_copies_eV": {"rev-vdW-DF2": -1.74, "r²SCAN+rVV10": -2.27, "optB88-vdW": -1.72, "RPBE": -1.06}, "in_rev-vdW-DF2": {"copies_by_their_bonds": {"P to 1 Pt": 2}, "bonds_to_the_slab_Å": {"P–Pt": "2.15"}, "to_the_nearest_other_copy_Å": "3.15", "mean_bader_charge_e": 0.27, "work_function_eV": 5.59, "largest_move_of_a_slab_atom_Å": 0.18, "the_last_copy's_wavenumbers_cm-1": "27 40 44 189 190 212 351 352 502 841 860 862", "structure_Å": "F 7.33 11.15 3.08; P 6.11 10.53 2.33; F 6.03 9.15 3.07; F 4.95 11.27 3.09; F 8.66 5.12 3.07; P 9.30 3.90 2.33; F 10.67 3.85 3.08; F 8.56 2.74 3.08"}}, {"copies": 3, "per_nm²": 2.3, "each_further_copy_eV": {"rev-vdW-DF2": -1.72, "r²SCAN+rVV10": -2.24, "optB88-vdW": -1.71, "RPBE": -1.0, "range": "1.24 eV, 74% of their mean size (0.53 eV without RPBE)", "signs": "agree"}, "mean_of_all_copies_eV": {"rev-vdW-DF2": -1.73, "r²SCAN+rVV10": -2.26, "optB88-vdW": -1.72, "RPBE": -1.04}, "in_rev-vdW-DF2": {"copies_by_their_bonds": {"P to 1 Pt": 3}, "bonds_to_the_slab_Å": {"P–Pt": "2.15"}, "to_the_nearest_other_copy_Å": "3.15 to 3.19", "mean_bader_charge_e": 0.26, "work_function_eV": 5.47, "largest_move_of_a_slab_atom_Å": 0.18, "the_last_copy's_wavenumbers_cm-1": "37 42 48 189 190 212 351 352 502 837 855 858", "structure_Å": "F 5.78 11.85 3.10; P 6.11 10.52 2.33; F 7.44 10.14 3.07; F 5.13 9.56 3.08; F 0.37 8.01 3.09; P -0.96 8.35 2.33; F -1.92 7.38 3.08; F -1.33 9.68 3.07; F 8.30 4.84 3.08; P 9.29 3.88 2.33; F 10.60 4.25 3.09; F 8.94 2.55 3.08"}}, {"copies": 4, "per_nm²": 3.1, "each_further_copy_eV": {"rev-vdW-DF2": -1.69, "r²SCAN+rVV10": -2.2, "optB88-vdW": -1.7, "RPBE": -0.96, "range": "1.24 eV, 76% of their mean size (0.51 eV without RPBE)", "signs": "agree"}, "mean_of_all_copies_eV": {"rev-vdW-DF2": -1.72, "r²SCAN+rVV10": -2.25, "optB88-vdW": -1.71, "RPBE": -1.02}, "in_rev-vdW-DF2": {"copies_by_their_bonds": {"P to 1 Pt": 4}, "bonds_to_the_slab_Å": {"P–Pt": "2.15"}, "to_the_nearest_other_copy_Å": "3.18 to 3.19", "mean_bader_charge_e": 0.26, "work_function_eV": 5.37, "largest_move_of_a_slab_atom_Å": 0.18, "the_last_copy's_wavenumbers_cm-1": "22 39 44 189 189 211 349 351 501 833 849 856", "structure_Å": "F 1.24 0.76 3.09; P 2.24 1.69 2.33; F 1.92 3.04 3.06; F 3.55 1.31 3.10; F 5.41 8.69 3.08; P 6.41 7.76 2.33; F 7.73 8.16 3.08; F 6.11 6.42 3.08; F 9.05 5.20 3.09; P 9.33 3.86 2.33; F 10.65 3.44 3.06; F 8.33 2.94 3.10; F 0.56 6.25 3.06; P 1.58 7.20 2.33; F 1.27 8.52 3.10; F 2.88 6.77 3.09"}}, {"copies": 5, "per_nm²": 3.9, "each_further_copy_eV": {"rev-vdW-DF2": -1.64, "r²SCAN+rVV10": -2.27, "optB88-vdW": -1.65, "RPBE": -0.55, "range": "1.72 eV, 113% of their mean size (0.63 eV without RPBE)", "signs": "agree"}, "mean_of_all_copies_eV": {"rev-vdW-DF2": -1.71, "r²SCAN+rVV10": -2.25, "optB88-vdW": -1.7, "RPBE": -0.93}, "in_rev-vdW-DF2": {"copies_by_their_bonds": {"P to 1 Pt": 4, "P to 3 Pt": 1}, "bonds_to_the_slab_Å": {"P–Pt": "2.15 to 2.43"}, "to_the_nearest_other_copy_Å": "2.92 to 3.00", "mean_bader_charge_e": 0.23, "work_function_eV": 5.57, "largest_move_of_a_slab_atom_Å": 0.19, "the_last_copy_is_bonded": "P to 1 Pt", "the_last_copy's_wavenumbers_cm-1": "53 59 68 189 190 211 351 356 503 837 855 868", "structure_Å": "F -1.76 7.05 2.77; P -2.56 8.14 1.91; F -3.91 7.99 2.78; F -2.02 9.38 2.78; F 13.52 0.25 3.10; P 12.18 0.01 2.34; F 11.68 -1.26 3.10; F 11.30 1.09 3.06; F 1.37 3.25 3.10; P 1.96 4.47 2.32; F 1.20 5.62 3.06; F 3.34 4.57 3.06; F 0.87 8.66 3.08; P 1.31 9.97 2.34; F 0.45 11.01 3.12; F 2.68 10.19 3.06; F 8.32 4.90 3.09; P 9.24 3.87 2.34; F 10.57 4.10 3.13; F 8.75 2.57 3.06"}}, {"copies": 6, "per_nm²": 4.7, "each_further_copy_eV": {"rev-vdW-DF2": -1.38, "r²SCAN+rVV10": -1.97, "optB88-vdW": -1.38, "RPBE": -0.2, "range": "1.77 eV, 144% of their mean size (0.59 eV without RPBE)", "signs": "agree"}, "mean_of_all_copies_eV": {"rev-vdW-DF2": -1.65, "r²SCAN+rVV10": -2.21, "optB88-vdW": -1.65, "RPBE": -0.81}, "in_rev-vdW-DF2": {"copies_by_their_bonds": {"P to 1 Pt": 3, "P to 3 Pt": 3}, "bonds_to_the_slab_Å": {"P–Pt": "2.16 to 2.46"}, "to_the_nearest_other_copy_Å": "2.82 to 2.83", "mean_bader_charge_e": 0.2, "work_function_eV": 6.01, "largest_move_of_a_slab_atom_Å": 0.22, "the_last_copy_is_bonded": "P to 1 Pt", "the_last_copy's_wavenumbers_cm-1": "61 70 94 189 192 207 352 364 501 847 881 884", "structure_Å": "F -0.64 -1.25 3.08; P -0.02 0.00 2.38; F -0.80 1.14 3.10; F 1.33 0.09 3.14; F 1.54 2.98 2.76; P 2.89 3.11 1.91; F 3.43 4.38 2.75; F 3.70 2.04 2.77; F 8.83 -0.15 2.75; P 8.00 0.95 1.91; F 6.67 0.78 2.78; F 8.57 2.18 2.76; F -2.01 9.40 2.78; P -2.53 8.17 1.91; F -1.74 7.06 2.76; F -3.89 7.99 2.75; F 5.99 6.18 3.08; P 6.76 5.02 2.38; F 8.13 5.12 3.10; F 6.16 3.80 3.15; F 0.87 8.31 3.14; P 1.62 7.19 2.38; F 3.01 7.28 3.08; F 1.02 5.95 3.11"}}, {"copies": 7, "per_nm²": 5.4, "each_further_copy_eV": {"rev-vdW-DF2": -0.76, "r²SCAN+rVV10": -1.44, "optB88-vdW": -0.86, "RPBE": 0.52, "range": "1.96 eV, 219% of their mean size (0.68 eV without RPBE)", "signs": "differ, but only by RPBE's"}, "mean_of_all_copies_eV": {"rev-vdW-DF2": -1.52, "r²SCAN+rVV10": -2.1, "optB88-vdW": -1.53, "RPBE": -0.62}, "in_rev-vdW-DF2": {"copies_by_their_bonds": {"P to 1 Pt": 6, "P to 3 Pt": 1}, "bonds_to_the_slab_Å": {"P–Pt": "2.16 to 2.44"}, "to_the_nearest_other_copy_Å": "2.64 to 2.70", "mean_bader_charge_e": 0.22, "work_function_eV": 5.52, "largest_move_of_a_slab_atom_Å": 0.27, "the_last_copy_is_bonded": "P to 1 Pt", "the_last_copy's_wavenumbers_cm-1": "94 102 104 168 186 207 349 370 505 828 836 847", "structure_Å": "F 3.51 3.86 3.22; P 4.47 3.02 2.32; F 5.80 3.24 3.12; F 4.10 1.60 2.89; F -0.03 6.65 2.76; P 0.97 5.74 1.90; F 0.67 4.42 2.76; F 2.26 6.14 2.77; F 0.71 11.17 3.12; P 1.56 10.12 2.33; F 1.31 8.88 3.22; F 2.97 10.51 2.89; F 1.23 1.53 2.87; P -0.03 0.81 2.29; F -0.22 -0.25 3.43; F -1.12 1.81 2.82; F 6.73 7.71 3.43; P 5.72 7.33 2.29; F 5.40 5.89 2.82; F 4.46 8.06 2.87; F 8.57 2.80 3.12; P 9.05 4.06 2.32; F 8.01 5.09 2.89; F 10.26 4.47 3.22; F -3.64 9.75 3.43; P -2.80 9.06 2.29; F -2.81 7.60 2.87; F -1.39 9.50 2.82"}}, {"copies": 8, "per_nm²": 6.2, "each_further_copy_eV": {"rev-vdW-DF2": 1.45, "r²SCAN+rVV10": 0.53, "optB88-vdW": 1.5, "RPBE": 3.54, "range": "3.01 eV, 172% of their mean size (0.97 eV without RPBE)", "signs": "agree"}, "mean_of_all_copies_eV": {"rev-vdW-DF2": -1.15, "r²SCAN+rVV10": -1.77, "optB88-vdW": -1.16, "RPBE": -0.1}, "in_rev-vdW-DF2": {"copies_by_their_bonds": {"P to 3 Pt": 4, "P to 1 Pt": 4}, "bonds_to_the_slab_Å": {"P–Pt": "2.16 to 2.77"}, "to_the_nearest_other_copy_Å": "2.27 to 2.42", "mean_bader_charge_e": 0.21, "work_function_eV": 5.96, "largest_move_of_a_slab_atom_Å": 0.42, "the_last_copy_is_bonded": "P to 3 Pt", "the_last_copy's_wavenumbers_cm-1": "149 154 169 185 198 216 384 404 502 776 785 818", "structure_Å": "F 6.21 3.29 2.76; P 7.57 3.45 1.96; F 8.15 4.50 2.98; F 8.26 2.20 2.68; F 0.53 6.51 3.33; P 1.78 6.71 2.44; F 2.54 5.42 2.85; F 2.53 7.72 3.36; F 12.43 -1.01 3.38; P 11.85 0.02 2.38; F 12.26 1.30 3.16; F 10.37 -0.05 2.82; F 4.22 2.05 2.78; P 2.73 1.87 2.44; F 2.19 2.98 3.38; F 2.41 0.66 3.38; F -1.72 7.55 2.87; P -2.45 8.56 1.91; F -1.85 9.87 2.58; F -3.75 8.53 2.80; F 0.34 8.99 3.28; P 1.02 10.21 2.59; F 0.10 11.32 3.15; F 2.16 10.36 3.63; F 4.98 5.39 2.83; P 5.65 6.50 1.90; F 6.90 6.67 2.86; F 4.82 7.70 2.57; F -1.66 2.90 2.80; P -1.13 4.08 1.87; F -1.73 5.20 2.80; F 0.30 4.11 2.58"}}, {"copies": 9, "per_nm²": 7.0, "each_further_copy_eV": {"rev-vdW-DF2": 1.51, "r²SCAN+rVV10": 0.61, "optB88-vdW": 1.42, "RPBE": 3.53, "range": "2.92 eV, 165% of their mean size (0.90 eV without RPBE)", "signs": "agree"}, "mean_of_all_copies_eV": {"rev-vdW-DF2": -0.86, "r²SCAN+rVV10": -1.5, "optB88-vdW": -0.87, "RPBE": 0.31}, "in_rev-vdW-DF2": {"copies_by_their_bonds": {"P to 1 Pt": 5, "P to 3 Pt": 3, "P to 2 Pt": 1}, "bonds_to_the_slab_Å": {"P–Pt": "2.18 to 2.66"}, "to_the_nearest_other_copy_Å": "2.32 to 2.43", "mean_bader_charge_e": 0.2, "work_function_eV": 5.88, "largest_move_of_a_slab_atom_Å": 0.58, "the_last_copy_is_bonded": "P to 3 Pt", "the_last_copy's_wavenumbers_cm-1": "168 175 182 208 218 241 395 418 528 746 782 796", "structure_Å": "F 2.77 10.65 2.70; P 3.56 9.34 2.43; F 4.73 9.62 3.40; F 2.76 8.43 3.40; F -1.42 6.13 2.80; P -2.06 5.04 1.81; F -3.38 4.95 2.69; F -1.36 3.86 2.59; F 2.79 3.82 3.51; P 2.02 4.78 2.56; F 0.74 4.93 3.43; F 2.73 6.08 3.02; F 4.60 0.17 2.85; P 3.81 1.28 2.03; F 2.82 1.42 3.25; F 4.67 2.51 2.51; F -5.38 8.54 3.20; P -3.94 8.78 2.68; F -3.35 7.43 3.13; F -3.44 9.61 3.90; F 8.78 2.47 3.19; P 7.35 2.43 2.60; F 6.77 1.32 3.52; F 6.77 3.63 3.39; F 4.88 4.90 2.50; P 5.60 6.14 1.80; F 4.83 7.20 2.74; F 6.81 6.10 2.81; F 0.64 9.60 2.66; P -0.28 8.39 2.31; F -1.12 8.43 3.61; F 0.70 7.28 2.75; F 0.68 2.58 2.83; P 0.16 1.44 1.85; F -1.29 1.41 2.48; F 0.70 0.34 2.88"}}], "denser_layers": "With 10 copies PET-MAD's relaxations left no such layer: a copy rose out of contact with the slab (17 starts); two copies came within bonding distance (8 starts); one of the slab's atoms left its site (7 starts). DFT didn't try that count. Beyond 7 in the cell further copies are unbound against PF3(g) in every method, so those rows are forced packings. A real layer may saturate well before that.", "whether_the_methods_agree_on_further_copies": {"margin_eV": 0.05, "on_each_member's_sign": {"agree": 8, "disagree": 1}, "on_each_pair's_order": {"agree": 25, "disagree": 2, "too_close_to_tell": 9}}, "run_times": ["a search for a fragment's layers with the learned potential PET-MAD (120 atoms): 3,516 s on 16 vCPUs (Intel Xeon).", "anneals by molecular dynamics, and relaxations with a learned potential, and not DFT, 9 runs (80 to 112 atoms): 121 to 141 s each on one shared H100.", "relaxations with a learned potential, and not DFT, 9 runs (80 to 112 atoms): 1 to 3 s each on one shared H100.", "rev-vdW-DF2 relaxation of a slab in our DFT code, 39 runs (76 to 112 atoms): 82 to 532 s each on 16 vCPUs (AMD EPYC, Intel Xeon).", "rev-vdW-DF2 single point on a slab in our DFT code, with a search for lower electronic states, 11 runs (76 to 112 atoms): 26 to 1,522 s each on 16 vCPUs (AMD EPYC, Intel Xeon).", "r²SCAN+rVV10 single point on a slab in our DFT code, with a search for lower electronic states, 10 runs (76 to 112 atoms): 201 to 1,207 s each on 16 vCPUs (AMD EPYC, Intel Xeon).", "optB88-vdW single point on a slab in our DFT code, with a search for lower electronic states, 10 runs (76 to 112 atoms): 77 to 322 s each on 16 vCPUs (AMD EPYC, Intel Xeon).", "RPBE single point on a slab in our DFT code, with a search for lower electronic states, 10 runs (76 to 112 atoms): 66 to 338 s each on 16 vCPUs (AMD EPYC, Intel Xeon).", "rev-vdW-DF2 force constants of an adsorbate by finite differences in our DFT code, 9 runs (80 to 112 atoms): 485 to 1,855 s each on 16 vCPUs (AMD EPYC, Intel Xeon)."]}